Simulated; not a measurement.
{"material": "amorphous Bi₆₈Nb₂₀Ti₁₂ oxide", "nominal_atomic_percent": {"Bi": 24.64, "Nb": 7.25, "O": 63.77, "Ti": 4.35}, "how_its_cells_were_made": "The learned potential PET-MAD-S 1.6 cooled 6 melts of about 100 atoms (starting temperature 3400 to 4200 K) at 75 to 92 K/ps, with its pressure corrected to DFT's, to 45% of their starting temperature, and then to 300 K in a few ps. VASP, in r²SCAN+rVV10 without spin, then relaxed each glass's atoms and volume at 0 K. Springs kept the hot anions from pairing. So fast a quench leaves more disorder than a real glass has, and the composition may really crystallise or unmix.", "cell": "Number 3 of 5. One cell's values scatter about the glass's.", "atoms_in_the_cell": {"Bi": 24, "Nb": 8, "O": 64, "Ti": 4}, "structure": {"method": "A learned potential's quench, last relaxed in r²SCAN+rVV10 by our DFT code.", "cubic_cell_side_angstrom": 11.613, "positions_angstrom": {"Bi": [[1.52, 0.89, 9.74], [0.62, 1.02, 3.02], [7.57, 7.98, 0.85], [8.99, 6.01, 4.02], [5.75, 4.94, 2.24], [6.25, 8.19, 4.44], [9.33, 2.68, 4.49], [9.21, 6.85, 7.41], [10.47, 3.92, 1.43], [2.82, 4.14, 9.22], [8.75, 1.15, 8.71], [11.37, 3.84, 7.23], [3.85, 2.39, 4.99], [8.68, 4.18, 10.03], [6.22, 1.97, 0.21], [1.4, 4.87, 3.51], [6.99, 9.55, 9.23], [10.59, 9.59, 9.26], [5.84, 5.86, 10.34], [6.99, 4.09, 6.74], [0.2, 6.56, 11.21], [3.56, 10.5, 6.96], [0.95, 7.03, 7.76], [9.95, 0.42, 0.19]], "Nb": [[2.79, 9.68, 3.62], [5.26, 1.53, 8.5], [0.41, 0.34, 6.38], [10.8, 9.2, 1.72], [6.93, 0.04, 5.47], [4.07, 5.52, 5.84], [4.87, 9.88, 0.89], [0.14, 8.35, 4.65]], "O": [[11.04, 9.45, 11.45], [8.77, 11.36, 4.12], [10.06, 11.24, 6.9], [7.13, 7.49, 10.17], [1.81, 8.5, 9.0], [8.03, 4.15, 3.62], [4.54, 9.03, 8.25], [6.81, 4.06, 0.44], [2.17, 2.81, 2.8], [10.5, 7.36, 1.35], [1.13, 5.47, 9.19], [10.54, 4.89, 11.04], [0.7, 4.91, 1.47], [7.85, 5.47, 8.26], [3.77, 8.93, 2.22], [6.49, 9.67, 11.45], [6.23, 0.06, 3.79], [7.12, 2.84, 8.48], [7.25, 6.86, 3.01], [11.03, 0.57, 9.91], [5.0, 4.21, 4.65], [0.93, 8.79, 2.86], [4.82, 2.54, 9.98], [2.75, 6.37, 6.89], [4.24, 9.88, 4.78], [11.14, 2.01, 6.22], [10.63, 8.71, 6.21], [8.67, 2.04, 10.71], [7.84, 6.81, 5.65], [2.63, 4.0, 5.64], [9.96, 3.23, 8.61], [4.55, 6.89, 4.62], [8.8, 10.61, 9.97], [7.77, 9.99, 5.95], [8.99, 9.94, 1.65], [10.11, 8.93, 3.75], [3.49, 5.11, 1.78], [5.78, 6.68, 0.73], [7.73, 1.66, 5.92], [11.52, 10.89, 4.87], [7.82, 0.89, 1.67], [10.72, 7.33, 9.49], [11.31, 2.01, 1.12], [3.72, 9.42, 11.04], [2.08, 0.84, 5.75], [5.28, 5.44, 7.21], [5.46, 11.6, 6.66], [4.72, 0.0, 1.0], [6.44, 9.43, 2.32], [11.51, 11.07, 1.8], [8.73, 8.67, 8.21], [2.41, 3.38, 11.13], [1.37, 2.62, 8.52], [6.61, 0.39, 9.15], [0.12, 6.53, 4.76], [9.47, 4.22, 5.93], [4.71, 2.79, 1.54], [3.68, 0.46, 8.57], [1.85, 8.96, 5.27], [3.87, 6.63, 9.95], [1.07, 11.25, 7.99], [11.18, 3.77, 3.67], [4.86, 2.62, 6.95], [2.4, 11.38, 3.09]], "Ti": [[3.05, 3.48, 1.26], [3.51, 8.36, 9.58], [7.7, 11.04, 2.61], [9.64, 10.21, 5.49]]}}, "density": {"method": "The volume that VASP's r²SCAN+rVV10 gave after the learned potential's quench.", "known_error": "It was 4% from the measured density (root mean square) in 45 oxide glasses and dense films.", "g_per_cm3": 7.39}, "thermal_conductivity": {"method": "Calculated by the harmonic theory of Allen and Feldman, in r²SCAN+rVV10 without spin, by our plane-wave PAW DFT code. That relaxed the cell's atoms again at its volume, to 0.003 eV/Å, and found its force constants by perturbation theory, at 500 eV and Γ. They were interpolated to 4×4×4 wavevectors, with the long-ranged forces of the Born charges. A mode's diffusivity sums its couplings to the others by the heat flux, and we gave that sum's delta function a Gaussian's standard deviation of 0.86 meV, which is four spacings of the lower half of the modes. The modes have Bose–Einstein statistics, and the structure is frozen at every temperature. Anharmonicity, the long free paths of sound waves, any electrons' heat and a film's interfaces are left out.", "known_error": "It usually reads low, and it failed its check on films. For about 55 bulk oxide glasses at room temperature, it gave a median 0.8 of the measured value, and 0.65 to 1.1 for eight in ten. About a quarter of those were measured as diffusivities, which we multiplied by our own heat capacities. For 19 oxide and nitride films the median was 0.8 too, but that range was 0.5 to 1.6, and it predicted the changes between one laboratory's films no better than assuming none. In–Zn and In–Ga–Zn oxides read 0.45 to 0.75, and no oxide of Hf or Zr could be checked. Other temperatures are nearly unchecked, and the cold values can be much lower still, as Si₃N₄'s was at 100 K.", "cautions": ["Some of these results are doubtful; see the notes after them."], "at_300_k_w_per_m_k": 0.598, "along_x_y_and_z_at_300_k_w_per_m_k": [0.599, 0.566, 0.629], "by_temperature_w_per_m_k": {"100 K": 0.328, "150 K": 0.433, "200 K": 0.508, "250 K": 0.561, "300 K": 0.598, "400 K": 0.644, "500 K": 0.669, "600 K": 0.684}, "notes_on_the_results": {"cautions": ["In this cell, some interpolated modes away from Γ are imaginary, and are left out."]}}, "dielectric_response": {"method": "Perturbation theory in r²SCAN+rVV10 by our DFT code, on a shifted 2×2×2 mesh, with the ions' part from the harmonic modes at Γ. One soft mode can dominate that part in a cell.", "known_error": "These weren't themselves checked against measurements. In 356 oxide cells both constants were a median 2% above those of a method in VASP, whose static constant erred by about 25% against measured oxides. That one was 1.6 to 1.8 times too high for five of nine films with much La or Zr, and only 0.4 to 0.6 of the four highest measured constants, those of Nb₂O₅, SrTa₂O₆, LaLuO₃ and a bismuth borate.", "electronic_dielectric_constant": 5.23, "static_dielectric_constant": 39.8, "mean_born_charges_e": {"Bi": 4.3, "Nb": 5.7, "O": -2.61, "Ti": 4.54}}, "notes_on_the_results": {"remarks": ["One melt gave no relaxation. The relaxation stalled."]}, "run_times": ["r²SCAN+rVV10 relaxation, perturbation theory with a field and Allen–Feldman sums in our DFT code (100 atoms): 788 s on 16 vCPUs (AMD EPYC)."]}